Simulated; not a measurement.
{"formula": "Sr2FeO4", "space_group": "I4/mmm", "property": "Raman spectrum", "method": {"name": "harmonic modes at Γ, from force constants by displacements in r²SCAN+U", "program": "The DFT code, with our own scripts for the modes and their symmetries", "known_error": "In our tests on 8 metals, half of 23 measured Raman lines were met within 2.1%, but three were 13 to 15% off."}, "notes": ["Only a few kinds of bond are examined in naming a mode's motion, so it may also stretch others.", "The lines' areas aren't calculated.", "Scattering by magnons is left out.", "The k-points can move a metal's low modes far: in our tests a denser mesh raised one by half in one metal, and made a large imaginary one real in another.", "Wavevectors q are in the reciprocal axes of the conventional cell.", "The remaining notes are on the crystal's structure and ground state.", "r²SCAN+U can choose the wrong magnetic order, or give one to a crystal that really has none."], "caution": "Some of these results are doubtful; see the notes after them.", "structure": {"cell": {"a": 3.855, "c": 12.431}, "sites": [["Sr", "4e", 0, 0, 0.3571], ["Fe", "2a", 0, 0, 0], ["O", "4c", 0, 0.5, 0], ["O", "4e", 0, 0, 0.1569]], "relaxed_in": "r²SCAN+U (U = 2.5 eV on Fe)", "starting_structure": "a calculated one from the Materials Project"}, "values": {"lines_allowed_by_symmetry": 4, "strongest_line_cm-1": null, "strongest_line_percent_of_area": null, "strongest_line_efficiency_1e-9_per_cm_per_sr": null, "total_efficiency_1e-9_per_cm_per_sr": null, "lines": [{"frequency_cm-1": 124, "symmetry": "Eg", "kinetic_energy_and_motion": "Sr 100%"}, {"frequency_cm-1": 205, "symmetry": "A1g", "kinetic_energy_and_motion": "Sr 99%"}, {"frequency_cm-1": 278, "symmetry": "Eg", "kinetic_energy_and_motion": "O 100%"}, {"frequency_cm-1": 500, "symmetry": "A1g", "kinetic_energy_and_motion": "O 99%; stretches Fe–O"}], "optical_modes_by_where_symmetry_allows_them": {"Raman": "2A1g + 2Eg", "infrared": "3A2u + 4Eu", "neither Raman nor infrared": "B2u"}}, "ground_state": {"method": "r²SCAN+U", "program": "dft", "energy_above_hull_meV_per_atom": 0, "magnetic_order": "ferromagnetic", "kind_of_order_is_decided_in_this_method": false}, "notes_on_the_results": {"notes": ["In r²SCAN+U the crystal has no gap, so any laser would be in resonance.", "Its harmonic spectrum, by frozen waves, has a mode of 368i cm⁻¹ at q = (1/2, 1/2, 0), so the crystal may distort at 0 K, and all of this is for the undistorted structure. r²SCAN can invent an imaginary mode in a magnetic metal: in our test it gave a stable ferromagnet (hcp Co) a large one, in two programs.", "The remaining notes are on the crystal's structure and ground state.", "The magnetic order is undecided, since the lowest states are too close to rank with confidence.", "The Fe ions lie on a symmetry axis and, by a rough count from the net moment, may have their d level partly filled, and no run started from a Jahn–Teller distortion that alternates from ion to ion. So r²SCAN+U could have missed a gap that needs such a distortion, or an order of the orbitals or charges.", "The crystal comes out as a metal with its U, which suits insulators: a U favours moments, and an order of charges or orbitals that would open a gap can be missed."]}, "run_times": {"this_property": ["r²SCAN+U finite-difference Γ-point phonons with their ground state (7 atoms, 972 k-points, spin-polarised): 3.6 min on 16 vCPUs (AMD EPYC)."]}}